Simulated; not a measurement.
{"formula": "MgTi2O2(PO4)2", "space_group": "P2_1/c", "property": "point defect", "of": {"defect": "Nb on Ti's site"}, "method": {"name": "DD-RSH-CAM supercell at one k-point, with the atoms held where r²SCAN left them after a search in PBEsol, and corrected for its size", "program": "VASP 6.6.1, with our DFT code for the band gap and the permittivities, and pydefect 0.10.1 for the correction", "known_error": "Seventeen donors' levels were 0.19 eV from measured ones on average, but the six deeper than 0.1 eV were 0.4 off and the worst 1.7."}, "notes": ["Charges from +1 to −1 were calculated, in a supercell of 90 atoms whose images lie 10.4 Å apart. There, at one mean-value k-point, away from Γ, VASP relaxed ten defect structures with PBEsol, and then, with r²SCAN, the best at each charge that the defect held. A relaxation stops, often at its first step in the second functional, once it is predicted to gain under 4 meV more in the first or 8 meV in the second, and that gain is counted. One that runs out of steps may have up to 50 meV left. The size correction (after Kumagai and Oba) uses a static permittivity of 8.9 to 14.2 by axis.", "Only the nearest neighbours are listed, so longer bonds may be left out.", "The remaining notes are on the crystal's structure and ground state.", "In a wide-gap oxide of Ti, V, Nb, Ta, Mo or W, the gap in r²SCAN is typically 0 to 15% below the measured edge of absorption, by our tests."], "caution": "Some of these results are doubtful; see the notes after them.", "values": {"host_band_gap_eV": 7.14, "stable_charges": [1, 0], "transition_levels": [{"charges": "+1/0", "above_valence_band_eV": 4.71, "below_conduction_band_eV": 2.44}]}, "structure": {"cell": {"a": 7.36, "b": 7.404, "c": 7.323, "beta": 119.47}, "sites": [["Mg", "2a", 0, 0, 0], ["Ti", "4e", 0.2665, 0.2225, 0.793], ["P", "4e", 0.2444, 0.6216, 0.9947], ["O", "4e", 0.0593, 0.7481, 0.4134], ["O", "4e", 0.2139, 0.0034, 0.3136], ["O", "4e", 0.2313, 0.1607, 1.0015], ["O", "4e", 0.2592, 0.5083, 0.1768], ["O", "4e", 0.443, 0.7336, 0.0716]], "relaxed_in": "r²SCAN", "starting_structure": "a calculated one from the Materials Project"}, "ground_state": {"method": "r²SCAN", "program": "our DFT code", "energy_above_hull_meV_per_atom": 0, "magnetic_order": "none"}, "notes_on_the_results": {"notes": ["VASP then ran DD-RSH-CAM on two of the defect's structures and on the perfect cell, with the atoms held. Those are the states that were stable in r²SCAN or might become so, with any other spin that lay lowest in PBEsol but that neither of the two could hold, and the hybrid hasn't tested any other charge. The valence-band top is the perfect cell's highest level, moved by r²SCAN's step from its k-point to the true top, and the gap of 7.1 eV is DD-RSH-CAM's by our DFT code. DD-RSH-CAM's share of exact exchange falls from 100% at short range to 28% at long range, which is the inverse of the crystal's electronic permittivity, and is half way between at 0.3 Å. Where a band edge is made of d levels whose shell isn't full, DD-RSH-CAM's gap can be far too wide: by 1 to 3 eV in the monoxides from MnO to NiO (Liu et al., 2020, J. Phys.: Condens. Matter 32, 015502). In our tests it is 0.7 eV too wide in TiO₂, whose shell is empty, and in LiCoO₂, whose cobalt has no moment, it is 6.5 eV where HSE06 gives 4.2.", "As the Fermi level rises through the gap, the defect's charge goes from +1 to 0. (+1/0) lies 4.71 eV above the valence-band top and 2.44 eV below the conduction-band bottom. No negative state was found to be stable in the gap.", "Counting from the valence-band top, the study from r²SCAN's energies, in HSE06's gap of 5.1 eV, has (+1/0) at 4.00 eV. That puts (+1/0) 1.07 eV below HSE06's conduction-band bottom.", "At a charge of +1, it has 6 O at 1.82 to 2.15 Å, where Ti had 6 O at 1.73 to 2.20 Å. At a charge of 0, with one unpaired electron and 88% of the atoms' spin on one Nb, it has 6 O at 1.84 to 2.18 Å, where Ti had 6 O at 1.73 to 2.20 Å.", "Where Nb has a partly filled d or f shell, its levels are less sure, since its structures and spins come from semilocal functionals, and a hybrid too can misplace such a shell. At a charge of −1 the extra electrons spread widely from each of the search's usual starting structures that settled in PBEsol, whose conduction band lies too low. So four distorted starting structures were relaxed again at a k-point where that band lies 0.08 eV higher. None gave a settled structure with those electrons localised in the gap. A DX centre isn't ruled out."]}, "run_times": {"this_property": ["Our DFT code, r²SCAN DFPT permittivity and Born charges with their ground state (30 atoms, 36 k-points, further k-points of its own for the field's response): 22 s on 16 vCPUs (AMD EPYC).", "Our DFT code, RPA@r²SCAN dielectric matrix at one q-point with its ground state (30 atoms, 4 k-points, 1,449 empty bands, 150 eV screening cutoff): 69 s on 16 vCPUs (AMD EPYC).", "Our DFT code, DD-RSH-CAM single point (30 atoms, 20 k-points): 94 s on 16 vCPUs (AMD EPYC).", "Our DFT code, DD-RSH-CAM's screened stand-in single point with band energies (30 atoms, 20 k-points, bands at 3 k-points): 3.0 min on 16 vCPUs (AMD EPYC).", "Our DFT code, r²SCAN single point (30 atoms, 36 k-points): 15 s on 4 vCPUs (AMD EPYC).", "Our DFT code, HSE06 single point with band energies (30 atoms, 20 k-points, bands at 3 k-points): 1.8 min on 16 vCPUs (AMD EPYC).", "Our DFT code, r²SCAN single point with band energies (30 atoms, 64 k-points, bands at 4 k-points): 7 s on 16 vCPUs (AMD EPYC).", "Our DFT code, r²SCAN DFPT Γ-point phonons, permittivity and Born charges with their ground state (30 atoms, 36 k-points, further k-points of its own for the field's response): 82 s on 16 vCPUs (AMD EPYC).", "pydefect, finite-size charge corrections, 10 runs: 2 to 4 s each on 4 vCPUs (AMD EPYC), summing to 26 s.", "Its runs, timed or not, include those on the perfect crystal, and the semilocal search for the defect's structures."]}}